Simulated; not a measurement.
{"formula": "Ca4SmO(BO3)3", "space_group": "Cm", "property": "infrared spectrum", "method": {"name": "r²SCAN, from the harmonic vibrations at Γ and the Born charges", "program": "our DFT code", "known_error": "In our tests of r²SCAN on 200 measured infrared and Raman lines of 41 crystals, half of the frequencies were within 1.6% and nine in ten within 7%, soft ones worst, but no intensity was compared with a measurement; none of those tests used our PAW files with 4f in the core."}, "notes": ["By symmetry, the optical modes are 27A′ + 24A″, seen in both Raman and infrared spectra.", "Only a few kinds of bond are examined in naming a mode's motion, so it may also stretch others.", "The lines are at their harmonic, transverse frequencies. Stability away from Γ wasn't calculated. Intensities are areas, averaged over directions and for a mole of the formula as it's written. A relative one has the largest as 100. Brackets give the direction of the field that is absorbed. Only the main shares of the kinetic energy are given.", "The remaining notes are on the crystal's structure and ground state.", "Sm is calculated as trivalent, with its 4f electrons held in the core, so their moment and levels are left out. Its PAW file is pslibrary's, regenerated with an added f projector that was set by agreement with VASP.", "Sm's empty 4f level may really lie below the conduction band, and narrow the gap.", "The gap in r²SCAN is usually too narrow, unless a real 4f level lies inside it."], "structure": {"cell": {"a": 8.093, "b": 15.981, "c": 3.574, "beta": 101.35}, "sites": [["Ca", "4b", 0, 0.1129, 0], ["Ca", "4b", 0.1242, 0.3176, 0.331], ["Sm", "2a", 0.3578, 0, 0.6705], ["B", "2a", 0.7355, 0, 0.3736], ["B", "4b", 0.3106, 0.1944, 0.7558], ["O", "2a", 0.1822, 0, 0.0901], ["O", "2a", 0.5618, 0, 0.2762], ["O", "4b", 0.1543, 0.1708, 0.5578], ["O", "4b", 0.3215, 0.4252, 0.4222], ["O", "4b", 0.3273, 0.269, 0.9502], ["O", "4b", 0.4496, 0.1437, 0.7547]], "relaxed_in": "r²SCAN", "starting_structure": "a measured one from the Crystallography Open Database"}, "values": {"infrared_active_lines": 51, "strongest_line_cm-1": 1255, "its_intensity_km_per_mol": 3149, "total_intensity_km_per_mol": 13420, "highest_polar_longitudinal_frequency_cm-1": 1360, "lines": [{"frequency_cm-1": 26, "symmetry": "A″ (∥ b)", "relative_intensity": 0, "raman_active": true, "kinetic_energy": "O 50%, Ca 26%, Sm 23%"}, {"frequency_cm-1": 97, "symmetry": "A′ (⊥ b)", "relative_intensity": 1, "raman_active": true, "kinetic_energy": "Sm 53%, O 26%, Ca 17%"}, {"frequency_cm-1": 107, "symmetry": "A″ (∥ b)", "relative_intensity": 0, "raman_active": true, "kinetic_energy": "Ca 61%, O 37%"}, {"frequency_cm-1": 110, "symmetry": "A′ (⊥ b)", "relative_intensity": 1, "raman_active": true, "kinetic_energy": "Ca 56%, O 35%"}, {"frequency_cm-1": 126, "symmetry": "A″ (∥ b)", "relative_intensity": 9, "raman_active": true, "kinetic_energy": "O 54%, Ca 39%"}, {"frequency_cm-1": 128, "symmetry": "A′ (⊥ b)", "relative_intensity": 0, "raman_active": true, "kinetic_energy": "O 42%, Sm 26%, Ca 25%"}, {"frequency_cm-1": 140, "symmetry": "A″ (∥ b)", "relative_intensity": 0, "raman_active": true, "kinetic_energy": "Ca 66%, O 30%"}, {"frequency_cm-1": 152, "symmetry": "A′ (⊥ b)", "relative_intensity": 0, "raman_active": true, "kinetic_energy": "Ca 58%, Sm 26%"}, {"frequency_cm-1": 163, "symmetry": "A″ (∥ b)", "relative_intensity": 1, "raman_active": true, "kinetic_energy": "O 52%, Sm 24%, Ca 20%"}, {"frequency_cm-1": 173, "symmetry": "A′ (⊥ b)", "relative_intensity": 6, "raman_active": true, "kinetic_energy": "O 64%, Ca 32%"}, {"frequency_cm-1": 197, "symmetry": "A″ (∥ b)", "relative_intensity": 3, "raman_active": true, "kinetic_energy": "Ca 62%, O 32%"}, {"frequency_cm-1": 209, "symmetry": "A″ (∥ b)", "relative_intensity": 4, "raman_active": true, "kinetic_energy": "O 60%, Ca 29%"}, {"frequency_cm-1": 231, "symmetry": "A″ (∥ b)", "relative_intensity": 7, "raman_active": true, "kinetic_energy": "O 62%, Ca 27%", "motion": "shifts BO₃ groups"}, {"frequency_cm-1": 241, "symmetry": "A′ (⊥ b)", "relative_intensity": 6, "raman_active": true, "kinetic_energy": "O 59%, Ca 33%"}, {"frequency_cm-1": 243, "symmetry": "A′ (⊥ b)", "relative_intensity": 5, "raman_active": true, "kinetic_energy": "O 72%, Ca 18%"}, {"frequency_cm-1": 245, "symmetry": "A″ (∥ b)", "relative_intensity": 0, "raman_active": true, "kinetic_energy": "O 53%, Ca 39%"}, {"frequency_cm-1": 251, "symmetry": "A′ (⊥ b)", "relative_intensity": 19, "raman_active": true, "kinetic_energy": "O 72%", "motion": "shifts BO₃ groups"}, {"frequency_cm-1": 255, "symmetry": "A′ (⊥ b)", "relative_intensity": 3, "raman_active": true, "kinetic_energy": "O 54%, Ca 44%"}, {"frequency_cm-1": 268, "symmetry": "A″ (∥ b)", "relative_intensity": 0, "raman_active": true, "kinetic_energy": "O 81%, Ca 17%", "motion": "turns BO₃ groups"}, {"frequency_cm-1": 277, "symmetry": "A′ (⊥ b)", "relative_intensity": 12, "raman_active": true, "kinetic_energy": "Ca 58%, O 37%"}, {"frequency_cm-1": 288, "symmetry": "A″ (∥ b)", "relative_intensity": 8, "raman_active": true, "kinetic_energy": "O 68%, Ca 28%"}, {"frequency_cm-1": 291, "symmetry": "A′ (⊥ b)", "relative_intensity": 3, "raman_active": true, "kinetic_energy": "Ca 55%, O 30%"}, {"frequency_cm-1": 295, "symmetry": "A″ (∥ b)", "relative_intensity": 0, "raman_active": true, "kinetic_energy": "O 55%, Ca 37%"}, {"frequency_cm-1": 297, "symmetry": "A′ (⊥ b)", "relative_intensity": 7, "raman_active": true, "kinetic_energy": "O 63%, Ca 27%"}, {"frequency_cm-1": 299, "symmetry": "A″ (∥ b)", "relative_intensity": 5, "raman_active": true, "kinetic_energy": "O 54%, Ca 37%"}, {"frequency_cm-1": 301, "symmetry": "A′ (⊥ b)", "relative_intensity": 3, "raman_active": true, "kinetic_energy": "O 67%, Ca 31%"}, {"frequency_cm-1": 310, "symmetry": "A″ (∥ b)", "relative_intensity": 1, "raman_active": true, "kinetic_energy": "O 72%, Ca 23%", "motion": "turns BO₃ groups"}, {"frequency_cm-1": 319, "symmetry": "A′ (⊥ b)", "relative_intensity": 29, "raman_active": true, "kinetic_energy": "O 57%, Ca 34%"}, {"frequency_cm-1": 328, "symmetry": "A″ (∥ b)", "relative_intensity": 13, "raman_active": true, "kinetic_energy": "Ca 47%, O 47%"}, {"frequency_cm-1": 333, "symmetry": "A′ (⊥ b)", "relative_intensity": 2, "raman_active": true, "kinetic_energy": "O 67%, Ca 28%"}, {"frequency_cm-1": 383, "symmetry": "A″ (∥ b)", "relative_intensity": 3, "raman_active": true, "kinetic_energy": "O 90%"}, {"frequency_cm-1": 397, "symmetry": "A′ (⊥ b)", "relative_intensity": 13, "raman_active": true, "kinetic_energy": "O 96%", "motion": "stretches Sm–O"}, {"frequency_cm-1": 463, "symmetry": "A′ (⊥ b)", "relative_intensity": 9, "raman_active": true, "kinetic_energy": "O 94%", "motion": "stretches Sm–O"}, {"frequency_cm-1": 589, "symmetry": "A″ (∥ b)", "relative_intensity": 0, "raman_active": true, "kinetic_energy": "O 90%", "motion": "bends BO₃ groups"}, {"frequency_cm-1": 596, "symmetry": "A″ (∥ b)", "relative_intensity": 0, "raman_active": true, "kinetic_energy": "O 90%", "motion": "bends BO₃ groups"}, {"frequency_cm-1": 599, "symmetry": "A′ (⊥ b)", "relative_intensity": 0, "raman_active": true, "kinetic_energy": "O 89%", "motion": "bends BO₃ groups"}, {"frequency_cm-1": 608, "symmetry": "A′ (⊥ b)", "relative_intensity": 1, "raman_active": true, "kinetic_energy": "O 92%", "motion": "bends BO₃ groups"}, {"frequency_cm-1": 618, "symmetry": "A″ (∥ b)", "relative_intensity": 0, "raman_active": true, "kinetic_energy": "O 93%", "motion": "bends BO₃ groups"}, {"frequency_cm-1": 628, "symmetry": "A′ (⊥ b)", "relative_intensity": 1, "raman_active": true, "kinetic_energy": "O 90%", "motion": "bends BO₃ groups"}, {"frequency_cm-1": 737, "symmetry": "A′ (⊥ b)", "relative_intensity": 5, "raman_active": true, "kinetic_energy": "B 79%, O 21%", "motion": "bends BO₃ groups"}, {"frequency_cm-1": 747, "symmetry": "A″ (∥ b)", "relative_intensity": 1, "raman_active": true, "kinetic_energy": "B 80%, O 20%", "motion": "bends BO₃ groups"}, {"frequency_cm-1": 749, "symmetry": "A′ (⊥ b)", "relative_intensity": 9, "raman_active": true, "kinetic_energy": "B 79%, O 21%", "motion": "bends BO₃ groups"}, {"frequency_cm-1": 935, "symmetry": "A″ (∥ b)", "relative_intensity": 0, "raman_active": true, "kinetic_energy": "O 99%", "motion": "stretches B–O symmetrically"}, {"frequency_cm-1": 937, "symmetry": "A′ (⊥ b)", "relative_intensity": 0, "raman_active": true, "kinetic_energy": "O 99%", "motion": "stretches B–O symmetrically"}, {"frequency_cm-1": 947, "symmetry": "A′ (⊥ b)", "relative_intensity": 0, "raman_active": true, "kinetic_energy": "O 100%", "motion": "stretches B–O symmetrically"}, {"frequency_cm-1": 1228, "symmetry": "A′ (⊥ b)", "relative_intensity": 73, "raman_active": true, "kinetic_energy": "B 75%, O 25%", "motion": "stretches B–O antisymmetrically"}, {"frequency_cm-1": 1255, "symmetry": "A″ (∥ b)", "relative_intensity": 100, "raman_active": true, "kinetic_energy": "B 75%, O 25%", "motion": "stretches B–O antisymmetrically"}, {"frequency_cm-1": 1266, "symmetry": "A′ (⊥ b)", "relative_intensity": 56, "raman_active": true, "kinetic_energy": "B 73%, O 27%", "motion": "stretches B–O antisymmetrically"}, {"frequency_cm-1": 1286, "symmetry": "A″ (∥ b)", "relative_intensity": 0, "raman_active": true, "kinetic_energy": "B 74%, O 25%", "motion": "stretches B–O antisymmetrically"}, {"frequency_cm-1": 1308, "symmetry": "A′ (⊥ b)", "relative_intensity": 1, "raman_active": true, "kinetic_energy": "B 72%, O 28%", "motion": "stretches B–O antisymmetrically"}, {"frequency_cm-1": 1350, "symmetry": "A″ (∥ b)", "relative_intensity": 1, "raman_active": true, "kinetic_energy": "B 70%, O 29%", "motion": "stretches B–O antisymmetrically"}]}, "ground_state": {"method": "r²SCAN", "program": "our DFT code", "energy_above_hull_meV_per_atom": 0, "magnetic_order_without_4f_moments": "none"}, "notes_on_the_results": {"notes": ["The Born charges, as means over directions and each element's atoms, are 2.41 for Ca, 3.78 for Sm, 1.99 for B and −1.94 for O. A line's dipole needn't follow from the mean Born charges, since their principal values run from 0.40 to 3.06 for B and from −2.96 to −1.33 for O."]}, "run_times": {"this_property": ["Our DFT code, r²SCAN DFPT Γ-point phonons, permittivity and Born charges with their ground state (18 atoms, 48 k-points): 7.3 min on 16 vCPUs (AMD EPYC)."]}}